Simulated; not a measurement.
{"series": "a proton's hop in amorphous HfO₂, towards the channel's middle, in a stack of amorphous HfO₂ on amorphous InGa₃Zn₂O₈, by its depth at interface 1, amorphous InGa₃Zn₂O₈ under amorphous HfO₂", "what_changes": "its depth, and with it the local bonds and strain, which differ from site to site", "about": "These values are gathered from the members' own records, and the series may have further members that aren't given here. A pair of members is compared in the methods that have both. The methods disagree on it if two put it in opposite orders, each by more than any stated margin, and it's otherwise too close to tell if one is within that margin. Signs are counted likewise. A percentage is null where the mean size is within the margin. Agreement between methods doesn't show that they're right.", "quantities": [{"quantity": "the barrier from the start, in eV", "methods_and_checks": ["Plane-wave PAW DFT, with waves that fade out about a cutoff of 510 eV and end at 561, the one k-point (¼, ¼, ¼) and 0.01 eV of Gaussian smearing. A learned potential proposed each route, and r²SCAN and HSE06 each relaxed its ends and its elastic band, unless a member's note says otherwise. The other hybrids are single points on HSE06's path, and the other functionals on r²SCAN's. Each member has its own lowest route, so the partner atoms can differ, as well as what the series changes. A route has a start and an end. Each is this route's own local minimum, with the reactants or the products side by side, and their lowest form can lie well under it. Against 10 measured activation energies of H₂'s reaction with dangling bonds and of the H's loss, with zero-point terms, HSE06 was 0.35 eV off on average (16% of their size). That missed our marks, but beat predicting no change between like cases. The others' mean misses were: HISS 0.36 eV (17%), r²SCAN 0.39 eV (18%). At the Si and Ge of a channel, its barriers counted from H₂ in the gas were on average 0.33 eV too low (21%), and its energies to free an H atom 0.48 eV too high (18%). Some of the measured barriers count from H₂ dissolved in the oxide, which could move that first error by 0.1 eV (6%) either way. Those are all in Si, SiGe, SiC or SiO₂, and no other material's, passivant's or step's energy was checked."], "members": [{"member": "at a depth of 0.2 Å (O113, which was bonded to two Hf and one In)", "HSE06": 0.25, "HISS": 0.34, "r²SCAN": 0.2}, {"member": "at a depth of 1.0 Å (O210, which was bonded to three Hf)", "HSE06": 0.18, "HISS": 0.24, "r²SCAN": 0.16}, {"member": "at a depth of 2.0 Å (O193, which was bonded to three Hf and one Zn)", "note": "In r²SCAN another route's start, with the reactants placed otherwise, lies 0.31 eV under this one's, so the barrier from there is that much higher. In r²SCAN another route's end, with the products placed otherwise, lies 0.11 eV under this one's, so the barrier from there is that much higher.", "HSE06": 0.36, "HISS": 0.39, "r²SCAN": 0.39}, {"member": "at a depth of 3.4 Å (O97, which was bonded to four Hf)", "note": "In HSE06 and r²SCAN the program warned that an end may lie above its minimum, which would make the barrier from it too low. In HSE06 and r²SCAN an atom over 5 Å away moves by over 0.4 Å between the ends, so the energies may include a change in the stack itself. In HSE06 the path dips at least 0.09 eV under its end on that side of the top, so the barrier from that dip is higher. In r²SCAN the path dips at least 0.06 eV under its end on that side of the top, so the barrier from that dip is higher. The two paths differ in whether O67–Hf145 changes, so some of the functionals' spread may come from that.", "HSE06": 0.62, "HISS": 0.62, "r²SCAN": 0.61}, {"member": "at a depth of 5.8 Å (O221, which was bonded to three Hf)", "note": "In HSE06 the program warned that an end may lie above its minimum, which would make the barrier from it too low. In r²SCAN another route's start, with the reactants placed otherwise, lies 0.26 eV under this one's, so the barrier from there is that much higher.", "HSE06": 0.37, "HISS": 0.35, "r²SCAN": 0.44}], "agreement": {"margin": 0.05, "all methods": {"on_each_member's_sign": {"agree": 5, "disagree": 0}, "on_each_pair's_order": {"agree": 6, "disagree": 0, "too_close_to_tell": 4}}, "HISS against HSE06": {"on_each_member's_sign": {"agree": 5, "disagree": 0}, "on_each_pair's_order": {"agree": 7, "disagree": 0, "too_close_to_tell": 3}, "mean_difference": 0.032, "mean_absolute_difference_as_percent_of_the_mean_size": 11.2, "mean_absolute_difference_in_changes_between_members_as_percent_of_their_mean_size": 28.0}, "r²SCAN against HSE06": {"on_each_member's_sign": {"agree": 5, "disagree": 0}, "on_each_pair's_order": {"agree": 8, "disagree": 0, "too_close_to_tell": 2}, "mean_difference": 0.004, "mean_absolute_difference_as_percent_of_the_mean_size": 10.1, "mean_absolute_difference_in_changes_between_members_as_percent_of_their_mean_size": 29.0}}}, {"quantity": "the reverse barrier, in eV", "methods_and_checks": ["Plane-wave PAW DFT, with waves that fade out about a cutoff of 510 eV and end at 561, the one k-point (¼, ¼, ¼) and 0.01 eV of Gaussian smearing. A learned potential proposed each route, and r²SCAN and HSE06 each relaxed its ends and its elastic band, unless a member's note says otherwise. The other hybrids are single points on HSE06's path, and the other functionals on r²SCAN's. Each member has its own lowest route, so the partner atoms can differ, as well as what the series changes. A route has a start and an end. Each is this route's own local minimum, with the reactants or the products side by side, and their lowest form can lie well under it. Against 10 measured activation energies of H₂'s reaction with dangling bonds and of the H's loss, with zero-point terms, HSE06 was 0.35 eV off on average (16% of their size). That missed our marks, but beat predicting no change between like cases. The others' mean misses were: HISS 0.36 eV (17%), r²SCAN 0.39 eV (18%). At the Si and Ge of a channel, its barriers counted from H₂ in the gas were on average 0.33 eV too low (21%), and its energies to free an H atom 0.48 eV too high (18%). Some of the measured barriers count from H₂ dissolved in the oxide, which could move that first error by 0.1 eV (6%) either way. Those are all in Si, SiGe, SiC or SiO₂, and no other material's, passivant's or step's energy was checked."], "members": [{"member": "at a depth of 0.2 Å (O113, which was bonded to two Hf and one In)", "HSE06": 0.16, "HISS": 0.19, "r²SCAN": 0.15}, {"member": "at a depth of 1.0 Å (O210, which was bonded to three Hf)", "HSE06": 0.36, "HISS": 0.44, "r²SCAN": 0.32}, {"member": "at a depth of 2.0 Å (O193, which was bonded to three Hf and one Zn)", "note": "In r²SCAN another route's start, with the reactants placed otherwise, lies 0.31 eV under this one's, so the barrier from there is that much higher. In r²SCAN another route's end, with the products placed otherwise, lies 0.11 eV under this one's, so the barrier from there is that much higher.", "HSE06": 0.92, "HISS": 0.95, "r²SCAN": 0.92}, {"member": "at a depth of 3.4 Å (O97, which was bonded to four Hf)", "note": "In HSE06 and r²SCAN the program warned that an end may lie above its minimum, which would make the barrier from it too low. In HSE06 and r²SCAN an atom over 5 Å away moves by over 0.4 Å between the ends, so the energies may include a change in the stack itself. In HSE06 the path dips at least 0.09 eV under its end on that side of the top, so the barrier from that dip is higher. In r²SCAN the path dips at least 0.06 eV under its end on that side of the top, so the barrier from that dip is higher. The two paths differ in whether O67–Hf145 changes, so some of the functionals' spread may come from that.", "HSE06": 0.79, "HISS": 0.81, "r²SCAN": 0.8}, {"member": "at a depth of 5.8 Å (O221, which was bonded to three Hf)", "note": "In HSE06 the program warned that an end may lie above its minimum, which would make the barrier from it too low. In r²SCAN another route's start, with the reactants placed otherwise, lies 0.26 eV under this one's, so the barrier from there is that much higher.", "HSE06": 0.32, "HISS": 0.34, "r²SCAN": 0.36}], "agreement": {"margin": 0.05, "all methods": {"on_each_member's_sign": {"agree": 5, "disagree": 0}, "on_each_pair's_order": {"agree": 9, "disagree": 0, "too_close_to_tell": 1}}, "HISS against HSE06": {"on_each_member's_sign": {"agree": 5, "disagree": 0}, "on_each_pair's_order": {"agree": 9, "disagree": 0, "too_close_to_tell": 1}, "mean_difference": 0.036, "mean_absolute_difference_as_percent_of_the_mean_size": 7.1, "mean_absolute_difference_in_changes_between_members_as_percent_of_their_mean_size": 6.5}, "r²SCAN against HSE06": {"on_each_member's_sign": {"agree": 5, "disagree": 0}, "on_each_pair's_order": {"agree": 9, "disagree": 0, "too_close_to_tell": 1}, "mean_difference": 0.0, "mean_absolute_difference_as_percent_of_the_mean_size": 3.9, "mean_absolute_difference_in_changes_between_members_as_percent_of_their_mean_size": 9.0}}}, {"quantity": "the reaction energy, in eV", "methods_and_checks": ["Plane-wave PAW DFT, with waves that fade out about a cutoff of 510 eV and end at 561, the one k-point (¼, ¼, ¼) and 0.01 eV of Gaussian smearing. A learned potential proposed each route, and r²SCAN and HSE06 each relaxed its ends and its elastic band, unless a member's note says otherwise. The other hybrids are single points on HSE06's path, and the other functionals on r²SCAN's. Each member has its own lowest route, so the partner atoms can differ, as well as what the series changes. A route has a start and an end. Each is this route's own local minimum, with the reactants or the products side by side, and their lowest form can lie well under it. Against 10 measured activation energies of H₂'s reaction with dangling bonds and of the H's loss, with zero-point terms, HSE06 was 0.35 eV off on average (16% of their size). That missed our marks, but beat predicting no change between like cases. The others' mean misses were: HISS 0.36 eV (17%), r²SCAN 0.39 eV (18%). At the Si and Ge of a channel, its barriers counted from H₂ in the gas were on average 0.33 eV too low (21%), and its energies to free an H atom 0.48 eV too high (18%). Some of the measured barriers count from H₂ dissolved in the oxide, which could move that first error by 0.1 eV (6%) either way. Those are all in Si, SiGe, SiC or SiO₂, and no other material's, passivant's or step's energy was checked."], "members": [{"member": "at a depth of 0.2 Å (O113, which was bonded to two Hf and one In)", "HSE06": 0.09, "HISS": 0.15, "r²SCAN": 0.04}, {"member": "at a depth of 1.0 Å (O210, which was bonded to three Hf)", "HSE06": -0.18, "HISS": -0.2, "r²SCAN": -0.16}, {"member": "at a depth of 2.0 Å (O193, which was bonded to three Hf and one Zn)", "note": "In r²SCAN another route's start, with the reactants placed otherwise, lies 0.31 eV under this one's, so the barrier from there is that much higher. In r²SCAN another route's end, with the products placed otherwise, lies 0.11 eV under this one's, so the barrier from there is that much higher.", "HSE06": -0.56, "HISS": -0.56, "r²SCAN": -0.53}, {"member": "at a depth of 3.4 Å (O97, which was bonded to four Hf)", "note": "In HSE06 and r²SCAN the program warned that an end may lie above its minimum, which would make the barrier from it too low. In HSE06 and r²SCAN an atom over 5 Å away moves by over 0.4 Å between the ends, so the energies may include a change in the stack itself. In HSE06 the path dips at least 0.09 eV under its end on that side of the top, so the barrier from that dip is higher. In r²SCAN the path dips at least 0.06 eV under its end on that side of the top, so the barrier from that dip is higher. The two paths differ in whether O67–Hf145 changes, so some of the functionals' spread may come from that.", "HSE06": -0.17, "HISS": -0.19, "r²SCAN": -0.19}, {"member": "at a depth of 5.8 Å (O221, which was bonded to three Hf)", "note": "In HSE06 the program warned that an end may lie above its minimum, which would make the barrier from it too low. In r²SCAN another route's start, with the reactants placed otherwise, lies 0.26 eV under this one's, so the barrier from there is that much higher.", "HSE06": 0.05, "HISS": 0.01, "r²SCAN": 0.08}], "agreement": {"margin": 0.05, "all methods": {"on_each_member's_sign": {"agree": 3, "disagree": 0, "too_close_to_tell": 2}, "on_each_pair's_order": {"agree": 8, "disagree": 0, "too_close_to_tell": 2}}, "HISS against HSE06": {"on_each_member's_sign": {"agree": 4, "disagree": 0, "too_close_to_tell": 1}, "on_each_pair's_order": {"agree": 8, "disagree": 0, "too_close_to_tell": 2}, "mean_difference": -0.004, "mean_absolute_difference_as_percent_of_the_mean_size": 13.3, "mean_absolute_difference_in_changes_between_members_as_percent_of_their_mean_size": 14.4}, "r²SCAN against HSE06": {"on_each_member's_sign": {"agree": 3, "disagree": 0, "too_close_to_tell": 2}, "on_each_pair's_order": {"agree": 8, "disagree": 0, "too_close_to_tell": 2}, "mean_difference": 0.002, "mean_absolute_difference_as_percent_of_the_mean_size": 14.3, "mean_absolute_difference_in_changes_between_members_as_percent_of_their_mean_size": 13.7}}}]}